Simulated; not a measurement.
{"formula": "MoB", "space_group": "I4_1/amd", "property": "Raman spectrum", "method": {"name": "harmonic modes at Γ, from force constants by perturbation theory in r²SCAN", "program": "The DFT code, with our own scripts for the modes and their symmetries", "known_error": "In our tests on 8 metals, half of 23 measured Raman lines were met within 2.1%, but three were 13 to 15% off."}, "notes": ["The lines' areas aren't calculated.", "The k-points can move a metal's low modes far: in our tests a denser mesh raised one by half in one metal, and made a large imaginary one real in another."], "caution": "Some of these results are doubtful; see the notes after them.", "structure": {"origin_choice": 2, "cell": {"a": 3.115, "c": 16.962}, "sites": [["Mo", "8e", 0, 0.25, 0.0718], ["B", "8e", 0, 0.25, 0.2196]], "relaxed_in": "r²SCAN", "starting_structure": "a measured one from the Crystallography Open Database"}, "values": {"lines_allowed_by_symmetry": 8, "strongest_line_cm-1": null, "strongest_line_percent_of_area": null, "strongest_line_efficiency_1e-9_per_cm_per_sr": null, "total_efficiency_1e-9_per_cm_per_sr": null, "lines": [{"frequency_cm-1": 174, "symmetry": "Eg", "kinetic_energy_and_motion": "Mo 98%"}, {"frequency_cm-1": 229, "symmetry": "Eg", "kinetic_energy_and_motion": "Mo 100%"}, {"frequency_cm-1": 247, "symmetry": "B1g", "kinetic_energy_and_motion": "Mo 100%"}, {"frequency_cm-1": 293, "symmetry": "A1g", "kinetic_energy_and_motion": "Mo 98%"}, {"frequency_cm-1": 561, "symmetry": "Eg", "kinetic_energy_and_motion": "B 99%"}, {"frequency_cm-1": 582, "symmetry": "B1g", "kinetic_energy_and_motion": "B 100%; stretches B–B"}, {"frequency_cm-1": 586, "symmetry": "A1g", "kinetic_energy_and_motion": "B 98%; stretches B–B"}, {"frequency_cm-1": 667, "symmetry": "Eg", "kinetic_energy_and_motion": "B 98%; stretches B–B"}], "optical_modes_by_where_symmetry_allows_them": {"Raman": "2A1g + 2B1g + 4Eg", "infrared": "A2u + 3Eu", "neither Raman nor infrared": "2B2u"}}, "ground_state": {"method": "r²SCAN", "program": "dft", "energy_above_hull_meV_per_atom": 0, "magnetic_order": "none"}, "notes_on_the_results": {"notes": ["In r²SCAN the crystal has no gap, so any laser would be in resonance.", "A separate calculation of its harmonic spectrum, by frozen waves, found no imaginary mode at its own wavevectors."]}, "run_times": {"this_property": ["r²SCAN DFPT Γ-point phonons with their ground state (8 atoms, 1,024 k-points): 7.7 min on 16 vCPUs (Intel Xeon)."]}}